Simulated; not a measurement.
{"formula": "InGaP2", "space_group": "P-4m2", "property": "surface energy and band edges", "of": {"face": "(1 0 0)", "terminations": ["InP, with GaP at 2.00 Å beneath it as cut", "GaP, with InP at 2.00 Å beneath it as cut"]}, "method": {"name": "r²SCAN on a slab, with HSE06 for the band edges that are marked so", "program": "dft", "known_error": "In our tests on ten faces, ionisation energies were on average 0.4 eV off in HSE06 and 0.8 in r²SCAN, and up to 1.1 and 1.7 too low (MgO), and seven faces' affinities 0.3 and 0.4 eV off on average, and up to 0.9 and 1.2; the surface energy is untested."}, "notes": ["The band edges are the crystal's own, and leave out the face's states in the gap, which either side may hold.", "The cut breaks 4.4 Ga–P (2.39 Å) and 4.4 In–P (2.53 Å) bonds per nm², for the two new faces together.", "The slab's two sides differ, so its energy and stress are their means, and any pair of numbers is in the order of the terminations.", "The slab is bare and stoichiometric. A learned potential (PET-OMat) chose its cut and starting positions, from which r²SCAN relaxed it, with its middle held. A reconstruction may have been missed.", "The remaining notes are on the crystal's structure and ground state.", "The gap in r²SCAN is typically 20 to 30% too narrow, by our tests."], "caution": "The crystal's structure or ground state is in some doubt; see the notes after the results.", "values": {"mean_surface_energy_J_per_m2": 0.77, "ionisation_energy_eV": [5.19, 5.51], "electron_affinity_eV": [3.83, 4.15], "ionisation_energy_hse06_eV": [5.41, 5.73], "electron_affinity_hse06_eV": [3.65, 3.98], "empty_surface_states_below_conduction_bottom_eV": 0.23, "mean_tensile_surface_stress_averaged_over_directions_N_per_m": 0.5, "outer_atoms_move_out_from_slab_middle_A": [{"In": -0.4, "P": 0.14}, {"Ga": -0.46, "P": 0.26}]}, "structure": {"cell": {"a": 4.002, "c": 5.718}, "sites": [["In", "1a", 0, 0, 0], ["Ga", "1c", 0.5, 0.5, 0.5], ["P", "2g", 0, 0.5, 0.2714]], "relaxed_in": "r²SCAN", "starting_structure": "an ordered model of a disordered alloy, made by putting other elements into a structure from the Materials Project or the Crystallography Open Database and relaxing it with the learned potential PET-OMat", "slab": {"atoms": 24, "thickness_A": 24.0, "surface_cell": {"a": 4.0, "b": 5.72, "gamma": 90.0}}}, "ground_state": {"method": "r²SCAN", "program": "dft", "energy_above_hull_meV_per_atom": 29, "magnetic_order": "none"}, "notes_on_the_results": {"notes": ["The remaining notes are on the crystal's structure and ground state.", "Another structure of this formula, one from Alexandria in space group I-42d, lies 17 meV per atom below the crystal."]}, "run_times": {"this_property": ["The learned potential PET-OMat, first guess at the structure, which DFT may not use (4 atoms): 8 s on 4 vCPUs (Intel Xeon).", "The learned potential PET-OMat, screening and relaxations of candidate slabs, 3 runs (at most 128 atoms): from 29 s (1 face) to 3.7 min (12 faces) on 16 vCPUs, summing to 4.8 min.", "r²SCAN single point, 12 runs: from 7 s (4 atoms, 120 k-points) to 59 s (24 atoms, 20 k-points, cell with vacuum) on 4 vCPUs, summing to 4.4 min.", "r²SCAN single point (40 atoms, 12 k-points, cell with vacuum): 19 s on 16 vCPUs (AMD EPYC).", "r²SCAN relaxation in a fixed cell, 6 runs (cell with vacuum): from 9 s (24 atoms, 9 k-points, 4 steps) to 22 s (40 atoms, 6 k-points, 5 steps) on 16 vCPUs (AMD EPYC), summing to 81 s.", "r²SCAN single point with band energies, 3 runs (cell with vacuum): from 21 s (24 atoms, 20 k-points, bands at 33 k-points) to 42 s (40 atoms, 12 k-points, bands at 22 k-points) on 16 vCPUs (AMD EPYC), summing to 89 s.", "r²SCAN single point with band energies, 2 runs (4 atoms, bands at 1 k-point): 5 s (72 k-points) and 6 s (245 k-points) on 4 vCPUs (AMD EPYC).", "HSE06 single point with band energies (4 atoms, 245 k-points, bands at 1 k-point): 12 s on 16 vCPUs (Intel Xeon 6975P-C).", "HSE06 single point, 3 runs (cell with vacuum): from 62 s (16 atoms, 9 k-points) to 4.2 min (28 atoms, 6 k-points) on 16 vCPUs (AMD EPYC), summing to 7.9 min.", "Together these used 4.6 vCPU-hours.", "These runs were for 3 cuts of its faces together."]}}